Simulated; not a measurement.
{"formula": "BaWO4", "space_group": "I4_1/a", "property": "the gap's shift by zero-point motion and by warming, and its slope", "method": {"name": "the gap with temperature, starting from the crystal as relaxed in r²SCAN", "program": "VASP 6.6.1; our DFT code; the learned potential PET-OMAD; the learned potential PET-MAD", "settings": {"functional": "r2SCAN"}, "run_in": "r²SCAN", "by_quantity": ["band gap: r²SCAN's gap plus its shift to 300 K, by r²SCAN's harmonic phonons, and in part a learned potential's expansion of a structure that it relaxed and DFT didn't", "slope of the gap with temperature, zero-point shift of the gap: r²SCAN's harmonic phonons, and in part a learned potential's expansion of a structure that it relaxed and DFT didn't"], "in_general": "Second-order perturbation theory (Allen, Heine and Cardona, non-adiabatic) shifts the ground state's band edges by PBEsol's or r²SCAN's harmonic phonons, corrected for long polar waves. Thermal expansion comes from a learned potential, which relaxes the crystal itself, and its effect from the ground state's method. Anharmonicity, spin–orbit coupling and excitons are omitted. PBE's zero-point shifts mostly lie within 25% of measured ones (Miglio and others, 2020), and slopes are usually too gentle. A run that names no functional takes r²SCAN where the tool allows that for the crystal, and otherwise PBEsol. In our tests on 15 crystals, r²SCAN's zero-point shifts were 40% over measured ones at the median. PBEsol's shifts are ABINIT's or Quantum ESPRESSO 7.5's, with our own pseudopotentials. r²SCAN's are VASP's, from displaced supercells. Our scripts join the sums and work out α, the expansion, supercells' force constants and, outside ABINIT, the longest waves."}, "caution": "Some of these results are doubtful; see the notes after them.", "values": {"zero-point_shift_of_the_gap_with_r²SCAN's_phonons_in_meV": -658, "shift_of_the_gap_at_300_K_from_the_static_crystal's_with_r²SCAN's_phonons_in_meV": -958, "change_of_the_gap_with_temperature_near_300_K_with_r²SCAN's_phonons_in_meV/K": -1.557, "change_of_the_gap_with_temperature_near_300_K_at_a_fixed_lattice_with_r²SCAN's_phonons_in_meV/K": -1.562, "zero-point_shift_of_the_gap_at_a_fixed_lattice_with_r²SCAN's_phonons_in_meV": -658, "shift_of_the_gap_at_300_K_at_a_fixed_lattice_with_r²SCAN's_phonons_in_meV": -960, "band_gap_at_300_K_with_r²SCAN's_phonons_in_eV": 4.3, "Fröhlich_coupling_α_of_the_more_strongly_coupled_carrier_with_r²SCAN's_phonons": 7.8}, "structure": {"origin_choice": 2, "cell": {"a": 5.644, "c": 12.687}, "sites": [["Ba", "4a", 0, 0.25, 0.125], ["W", "4b", 0, 0.25, 0.625], ["O", "16f", 0.125, 0.0196, 0.7036]], "relaxed_in": "r²SCAN", "starting_structure": "a calculated one from the Materials Project"}, "notes_on_the_results": {"notes": ["The gap with temperature, by the non-adiabatic theory of Allen, Heine and Cardona in VASP, with r²SCAN's electrons and harmonic phonons in the ground state's own cell. Relaxed again in this calculation, the atoms move by up to 0.01 Å. Between the ground state's band edges this calculation has a gap of 5.15 eV.", "At a fixed lattice, zero-point motion moves the valence edge (at Γ) by +302 meV and the conduction edge (at the zone-boundary point k = (0, 0, 1)) by −355, and so the gap by −658. At 300 K these are +457, −503 and −960 meV.", "For comparison, the long-range field of polar phonons alone would bind a hole by 304 meV (α = 7.8, with ⟨√m⟩² = 4.2 electron masses), and an electron by 215 meV (α = 5.5, with ⟨√m⟩² = 2.1 electron masses). That is Fröhlich's αħω, with ε∞ = 3.3, ε₀ = 8.7 and a mean polar phonon of 39 meV. The Born charges and ε∞ are by perturbation theory in our DFT code, with r²SCAN.", "The phonons' mean energy is 42 meV. The atoms' root mean square displacements along one axis at 0 and 300 K are, in pm: O 6.5 and 12.0; Ba 3.8 and 9.4; W 3.3 and 8.9.", "The thermal expansion is by the quasi-harmonic approximation to first order, in the learned potential PET-OMAD, on a structure that the potential relaxed and DFT didn't. Put on the ground state's own cell, it changes the volume by +0.57% at 0 K and +1.33% at 300 K, by which temperature it has changed a by +0.34% and c by +0.63%. In r²SCAN that moves the gap by 0 and +2 meV, with a slope of +0.005 meV/K near 300 K. A second learned potential, PET-MAD, gives its own expansion, likewise of a structure that it relaxed, by which the gap in r²SCAN moves by 0 and +1 meV, with a slope of +0.004 meV/K. Such potentials' expansions are typically 10 to 20% off measurement, and they often err on which axis expands more.", "In all, the gap lies −658 meV from the static crystal's at 0 K, and −958 meV at 300 K. Near 300 K it changes by −1.557 meV/K: −1.562 by vibrations and +0.005 by expansion. With r²SCAN's static gap of 5.25 eV, that leaves 4.30 eV at 300 K.", "The phonons were calculated in one supercell, of 96 atoms and with one wave vector for its electrons, and interpolated to a mesh of 14×14×14, with a correction for longer polar waves. Halving that mesh moves the shifts at 0 and 300 K by 12 and 5 meV, and the slope by 0.02 meV/K. A hole couples so strongly that it may well trap itself, which this theory leaves out. The sum's broadening, of 20 meV, makes the polar phonons' part of the slope a tenth or two too steep. The conduction edge's shift was taken 0.07 Å⁻¹ from it, at the nearest point that the sums' meshes hold, which makes it less sure. Spin–orbit coupling is left out, which with W can change an edge and its shift."], "on_the_method": {"caveats": ["A hole couples so strongly that it may well trap itself, which this theory leaves out.", "A second learned potential, PET-MAD, gives its own expansion, likewise of a structure that it relaxed, by which the gap in r²SCAN moves by 0 and +1 meV, with a slope of +0.004 meV/K. Such potentials' expansions are typically 10 to 20% off measurement, and they often err on which axis expands more."]}}, "run_times": {"this_calculation": ["Our DFT code, r²SCAN single point, 8 runs (12 atoms): from 7 s (4×4×4 k-mesh) to 10 s (200 k-points) on 4 vCPUs (AMD EPYC), summing to 65 s.", "Our DFT code, r²SCAN DFPT permittivity and Born charges with their ground state (12 atoms, 4×4×4 k-mesh): 54 s on 16 vCPUs (Intel Xeon).", "The learned potential PET-OMAD, relaxation, and quasi-harmonic phonons in supercells (12-atom unit cell): 75 s on 4 vCPUs (AMD EPYC).", "Our DFT code, r²SCAN single point with band energies, 13 runs (12 atoms, 4×4×4 k-mesh): from 4 s (bands at 10 k-points) to 11 s (bands at 44 k-points) on 4 vCPUs (AMD EPYC), summing to 91 s.", "The learned potential PET-MAD, relaxation, and quasi-harmonic phonons in supercells (12-atom unit cell): 2.1 min on 4 vCPUs (AMD EPYC)."]}}